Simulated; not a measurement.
{"formula": "Ag2CdSiTe3Se", "space_group": "Cm", "property": "lattice thermal conductivity", "of": {"temperature_K": 600}, "method": {"name": "the phonons' Boltzmann equation with three-phonon, four-phonon and isotope scattering, and wave-like tunnelling between branches, on forces from r²SCAN+rVV10", "program": "The DFT code, phono3py 4.13 and FourPhonon 1.3, with our own scripts for the force constants", "known_error": "In our tests near 300 K, some in PBEsol, crystals that were too anharmonic for this method or had imaginary modes came out at 0.3 to 4 times the measured value."}, "notes": ["Te and Se are ordered here on sites with like surroundings, over which a real sample may mix them at random. The conductivity is the ordered model's. Scattering by disorder is left out, so the disordered alloy's may be several times lower, above all where it mixes unlike masses.", "An element's sites are numbered in the order in which the structure lists them.", "Wavevectors q are in the reciprocal axes of the conventional cell.", "The values leave out spin–orbit coupling.", "The remaining notes are on the crystal's structure and ground state.", "r²SCAN+rVV10 puts Cu's and Ag's filled d levels too high, so such a compound's gap is typically 0.6 to 1.1 eV too narrow, and can close.", "With spin–orbit coupling a gap in r²SCAN+rVV10 is usually too narrow, so it needn't be nearer the real one than the gap without."], "caution": "Some of these results are doubtful; see the notes after them.", "values": {"conductivity_W_per_m_K": null}, "structure": {"cell": {"a": 8.649, "b": 8.768, "c": 7.509, "beta": 124.24}, "sites": [["Ag", "4b", 0, 0.2339, 0], ["Cd", "2a", 0.508, 0, 0.4807], ["Si", "2a", 0.0165, 0, 0.4788], ["Te", "2a", 0.6615, 0, 0.2288], ["Te", "4b", 0.1205, 0.2275, 0.7269], ["Se", "2a", 0.1258, 0, 0.262]], "relaxed_in": "r²SCAN+rVV10", "starting_structure": "a calculated one from the Open Quantum Materials Database"}, "ground_state": {"method": "r²SCAN+rVV10", "program": "dft", "energy_above_hull_meV_per_atom": 41, "magnetic_order": "none"}, "notes_on_the_results": {"notes": ["The conductivity isn't settled, since in displacements as large as thermal motion's at 600 K the cubic forces are 32.8% of the harmonic ones, and we trust force constants of the lattice at rest only up to 30%. The fitted force constants give no imaginary phonon.", "Its phonons' widths are on average 17.3% of their frequencies, counting none as over 100%, where we trust this perturbation theory only up to 8%. Without four-phonon scattering, whose calculated rates are unsure once they are so high, the mean width would be 10.6%. The solution itself came to 0.34 W/(m K), as a mean over directions. That and the figures below may be far off, and count as no values. In our tests, crystals that were too anharmonic mostly came out at 0.4 to 0.9 times their measured conductivities, but CuI at 4 times. The force constants were fitted to the forces in 178 randomly displaced supercells, with Born charges found by perturbation theory with r²SCAN.", "By direction, the solution came to 0.37 W/(m K) along a, 0.36 along b and 0.32 along c, and its principal values are 0.30, 0.36 and 0.37. The lowest lies 2° from the normal to a and b.", "The heat capacity is 1.39 MJ/(m³ K). In displacements as large as classical thermal motion's, the cubic forces are 33% of the harmonic ones. The strongest bonds set that figure, which says little of a loosely held atom. Over all the modes, most of which carry little heat, the phonons' widths are on average 17.3% of their frequencies, and would be 10.6% without four-phonon scattering. Four-phonon collisions make 42% of the scattering of those that carry the heat.", "Half of the heat is carried by phonons below 20 cm⁻¹, and nine tenths below 81, in a spectrum that reaches 391 and whose widest gap runs from 173 to 331. Half is carried by free paths of over 4.5 nm, in modes that hold 0.62% of the heat capacity. Half is carried by phonons that are faster than 1.4 km/s, and half by those that live longer than 3.3 ps. These medians follow whichever modes still carry the heat, so more scattering can raise them.", "By frequency, in steps of 20 cm⁻¹ from zero, the shares of the heat are 49, 21, 11, 9, 5 and 2%, with 3% above 120. By branch, counted from the lowest at each wavevector, the first 6 carry 24, 27, 10, 2, 5 and 8%, and the other 18 together 24%.", "These are the 8 modes with the largest shares of the heat on this mesh of 1,458 wavevectors, each with its number of equivalent wavevectors, its frequency, speed and lifetime, and their joint share: branch 1 at q = (1/9, 1/9, 0), ×4, 10 cm⁻¹, 1.8 km/s, 28 ps, 3.8%; branch 2 at q = (1/9, 0, 0), ×2, 8 cm⁻¹, 1.8 km/s, 34 ps, 3.0%; branch 1 at q = (0, 1/9, 0), ×2, 5 cm⁻¹, 1.2 km/s, 90 ps, 2.9%; branch 2 at q = (1/9, 0, −1/9), ×2, 7 cm⁻¹, 1.4 km/s, 48 ps, 2.5%; branch 1 at q = (1/9, 1/9, −1/9), ×4, 9 cm⁻¹, 1.6 km/s, 21 ps, 2.3%; branch 2 at q = (1/9, 1/9, −1/9), ×4, 12 cm⁻¹, 1.7 km/s, 16 ps, 1.9%; branch 2 at q = (0, 1/9, 0), ×2, 8 cm⁻¹, 1.9 km/s, 24 ps, 1.8%; branch 1 at q = (1/9, 0, −1/9), ×2, 7 cm⁻¹, 1.4 km/s, 32 ps, 1.8%. The modes nearest Γ also stand for the longer waves that the mesh misses, so their shares, and those of the lowest frequencies, depend on the mesh. The four-phonon rates are sampled at random, so the lifetime and share of a mode that is scattered mostly that way can be far off.", "It would be 46% higher without four-phonon scattering, the same with one isotope of each element, and the same by relaxation times, which treat every collision as resisting the flow. Tunnelling between modes gives 49% of it, or 0.17 W/(m K), which is left out of the shares of the heat above. Our own correction for the longest sound waves, which phono3py's mesh samples poorly, gives 7% of the conductivity. In grains of 100 nm, whose walls scatter every phonon, it is 0.32 W/(m K), or 94% as much. Of the heat in those grains, tunnelling aside, half is carried below 25 cm⁻¹ and nine tenths below 84, and the lowest three branches carry 56%. With the bulk crystal's tunnelling, the conductivity within such a grain is 0.34 W/(m K) along a, 0.34 along b and 0.30 along c. Tunnelling isn't calculated again for the mean values without four-phonon scattering, with one isotope of each element and in grains, but is held at 0.17 W/(m K).", "By the fitted force constants, the lowest optical mode at Γ is 25 cm⁻¹, moving the atoms mostly along b, with 37% of its kinetic energy on Te (27% on Te2), 36% on Ag and 24% on Cd; and the lowest mode of the waves that double the cell, at q = (0, 0, 1/2), is 17 cm⁻¹, with 64% of its kinetic energy on Ag and 32% on Te (20% on Te2 and 12% on Te1). Under 40 cm⁻¹ the fit can be off by tens of cm⁻¹, and can hide a weak instability.", "At 600 K its phonons are strongly damped. Heat then also shifts their frequencies, which is left out, and can change the value by a third or more.", "A separate calculation of its harmonic spectrum, by frozen waves, found no imaginary mode at its own wavevectors."]}, "run_times": {"this_property": ["Drawing of randomly displaced supercells: 1 s on 4 vCPUs (Intel Xeon).", "r²SCAN+rVV10 single point, 160 runs: from 10 s (24 atoms, 12 k-points) to 55 s (40 atoms, 9 k-points) on 16 vCPUs, summing to 46 min.", "r²SCAN+rVV10 single point, 22 runs (24 atoms, 9 k-points): 23 to 37 s each on 4 vCPUs (AMD EPYC), summing to 11 min.", "r²SCAN DFPT permittivity and Born charges with their ground state (8 atoms, 180 k-points, further k-points of its own for the field's response): 2.1 min on 16 vCPUs (AMD EPYC).", "phono3py and FourPhonon, phonon Boltzmann transport with three-phonon scattering and randomly sampled four-phonon processes, after a fit of force constants to given forces (8 atoms, 1,458 three-phonon q-points): 5.6 min on 16 vCPUs (AMD EPYC).", "Together these used 15 vCPU-hours."]}}